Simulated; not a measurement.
{"material": "amorphous SiO₂/largely crystalline HfO₂ with an oxide layer of 75% Tb and 25% Pr", "family": "dipole layers between amorphous silica and largely crystalline hafnia", "design": {"dopant": "Pr", "codopant": "Tb", "share": 75}, "added_cations_1e14_per_cm2": {"Pr": 1.81, "Tb": 5.44}, "method": "Learned potentials made this structure. NEP89 quenched the two films, and PET-MAD relaxed them, and then, with every mass set to 25 u, melted the middle of the stack at 5000 K, held it at 3200 K for 4.5 ps, cooled it to 1400 K in 9 ps and then to 100 K, and relaxed it. r²SCAN in our DFT code at 500 eV (PAW, Γ point, dipole correction) then relaxed it for up to 12 steps, towards 0.12 eV/Å. Atoms tagged 0 stayed where the potentials put them, and those tagged 2 moved as one body. The undoped stacks' and crystalline oxides' values were calculated beforehand in our DFT code, with the same PAW files. A threshold shift is the vacuum step of a blank, which is the same stack with a layer of HfO₂, less this stack's. The learned potential is poor for open 4f shells, so it melted La in place of Pr, and only the DFT relaxation tells the two apart. There Pr is trivalent, with its 4f electrons held in the core, so their levels are left out of the gap. The learned potential is poor for open 4f shells, so it melted Y in place of Tb, and only the DFT relaxation tells the two apart. There Tb is trivalent, with its 4f electrons held in the core, so their levels are left out of the gap.", "check_against_measurements": "This method missed its check: for six elements, differences between mean shifts were 0.32 V off, where 0.25 was allowed and predicting no change gives 0.44. That supports a large change's direction, and not its size. The other quantities are unchecked. No measured shift was compared for Pr. No measured shift was compared for Tb.", "limits": "There is no silicon channel, gate metal or fixed charge, and the layer was put at the interface by hand. The potentials have no explicit long-range electrostatics. PET-MAD's energies favour large dipoles more than r²SCAN's do, so it probably exaggerates differences between layers. The slab's free faces can set its gap. The melt's height is fixed by an assumed volume for each oxide, which the added thickness mostly repeats.", "note": "This is one small glass. Its step scatters from glass to glass by 0.6 to 1.2 V, depending on the layer, so only the mean of many is a prediction. A state's shares are as our DFT code divides it among the atoms, and another division would give other shares.", "caution": "Some of these results are doubtful; see the notes after them.", "zero_of_the_shifts": "The blank only adds HfO₂ to HfO₂, which should shift nothing, yet its vacuum step lies 0.26 ± 0.05 V from that of the stack with no layer, for an unknown cause. So the zero of these shifts is unsure by about that much, and those from the blank were mostly more negative than the measured ones.", "threshold_shift_of_all_cells_V": {"mean": -0.464, "standard_error": 0.074, "cells": 128, "mean_from_the_stack_with_no_layer": -0.199}, "r2SCAN": {"vacuum_step_hafnia_less_silica_eV": -1.364, "slab_gap_eV": 4.212, "highest_filled_state_shares": {"O": 0.95, "Si": 0.03, "Hf": 0.0, "Tb": 0.02, "Pr": 0.0}, "lowest_empty_state_shares": {"O": 0.41, "Si": 0.0, "Hf": 0.59, "Tb": 0.0, "Pr": 0.0}, "threshold_shift_V": -0.276, "largest_force_left_eV_per_angstrom": 0.095, "dopants": {"Pr": {"effective_coordination_number": 6.31, "oxygen_bond_angstrom": 2.45, "share_of_its_oxygens_on_Si": 0.67, "share_of_its_oxygens_on_Hf": 0.4}, "Tb": {"effective_coordination_number": 5.06, "oxygen_bond_angstrom": 2.253, "share_of_its_oxygens_on_Si": 0.57, "share_of_its_oxygens_on_Hf": 0.48}}, "Si_O_Si_bridges": 40, "oxygens_on_one_Si": 16, "O_O_bonds": 0}, "HSE06_on_that_structure": {"vacuum_step_hafnia_less_silica_eV": -1.518, "slab_gap_eV": 5.263}, "structure_from_the_learned_potentials": {"cell_angstrom": [10.5, 10.5, 29.0], "elements": "O O Si O Si O Si O O O O Si O Si O O Si O O O O O O Si O O O O Si O O O Si Si Si O O Si O O Si O Si O O Si Si O O Si O Si Si O Si Si O O O O O O O O O O O Si O O Si Si O O Hf Hf O O O Hf Hf O O O O Hf Hf O Hf O Hf Hf O O O O O O O Hf Hf O O O O O O O O O Hf Hf O O O Hf Hf O O Hf O Hf O O O O Hf O Hf Hf O Hf Hf O O O O O Hf O Hf O O O O O O O O Tb O Pr Tb O Tb O Tb O O O Pr Tb O Tb", "tags": "00001100111011010101000000110000100001011011001110101111010001100100101011122122111212212221211121221111211112211212122221222111222112221212122111111111111111111111", "positions_angstrom": [[2.664, 7.051, 7.323], [5.564, 3.476, 7.795], [6.219, 0.589, 6.825], [2.446, 10.055, 8.735], [1.702, 1.71, 13.718], [9.008, 8.861, 11.273], [6.163, 3.412, 6.294], [1.375, 8.033, 5.291], [2.279, 4.914, 11.363], [6.49, 6.155, 9.751], [10.317, 0.125, 9.547], [8.824, 4.387, 7.112], [2.232, 2.563, 15.024], [7.326, 5.638, 13.074], [7.292, 1.156, 7.937], [0.07, 3.833, 12.35], [5.41, 6.345, 5.801], [3.601, 6.908, 9.782], [6.736, 7.254, 5.492], [0.873, 8.339, 9.991], [0.376, 8.959, 7.542], [8.032, 5.595, 7.792], [9.531, 3.603, 8.353], [0.558, 3.048, 8.375], [3.46, 4.846, 8.373], [6.916, 9.828, 6.09], [6.35, 5.371, 14.326], [1.119, 5.306, 17.88], [0.179, 8.973, 5.944], [4.008, 6.889, 5.107], [3.392, 2.081, 8.395], [5.607, 4.732, 5.477], [1.355, 3.53, 11.432], [7.649, 8.38, 6.282], [3.836, 6.4, 8.25], [9.908, 4.815, 5.972], [5.872, 1.86, 5.828], [3.266, 6.246, 11.265], [5.21, 6.528, 7.399], [4.758, 5.769, 11.746], [6.591, 0.405, 12.769], [7.77, 8.082, 7.893], [5.822, 5.018, 10.766], [9.079, 6.93, 9.64], [9.162, 8.438, 5.645], [3.307, 0.58, 7.772], [7.733, 6.713, 8.841], [6.363, 8.737, 18.249], [7.555, 9.676, 13.407], [0.934, 4.253, 5.866], [2.142, 2.354, 12.271], [4.21, 3.451, 8.659], [8.397, 8.483, 12.75], [9.709, 8.225, 13.713], [0.884, 9.597, 8.952], [9.491, 8.245, 15.346], [0.987, 2.714, 5.245], [4.972, 3.766, 10.131], [1.383, 4.032, 7.396], [1.86, 5.415, 5.233], [4.829, 0.07, 7.521], [1.099, 3.058, 9.893], [7.444, 7.178, 12.574], [2.594, 0.757, 6.318], [7.766, 3.491, 6.313], [6.976, 1.668, 13.764], [0.278, 0.039, 5.437], [2.464, 6.873, 5.703], [10.197, 6.862, 15.88], [0.528, 1.597, 7.626], [10.058, 7.691, 10.648], [1.073, 1.298, 6.096], [4.741, 3.631, 16.574], [5.489, 10.407, 16.4], [1.654, 5.305, 19.814], [2.717, 8.76, 23.473], [1.247, 8.764, 22.079], [5.915, 7.162, 20.382], [9.218, 8.772, 21.872], [2.719, 1.759, 23.472], [7.496, 8.731, 20.026], [1.305, 8.592, 17.988], [1.982, 8.376, 15.249], [1.572, 0.012, 23.893], [3.692, 1.451, 18.677], [2.718, 5.257, 23.47], [0.135, 3.51, 22.357], [6.086, 6.638, 16.804], [7.972, 5.262, 23.457], [4.016, 7.009, 23.842], [5.381, 7.011, 22.367], [4.816, 3.356, 18.596], [4.015, 0.01, 23.848], [7.777, 3.296, 15.796], [3.125, 6.723, 19.692], [0.119, 1.474, 14.025], [9.218, 1.761, 21.875], [8.733, 5.222, 13.777], [1.25, 5.259, 22.074], [5.379, 0.011, 22.369], [7.358, 5.269, 20.063], [3.588, 6.782, 17.115], [2.25, 5.369, 15.396], [5.794, 5.181, 18.768], [3.964, 8.765, 21.886], [7.023, 4.631, 11.81], [8.293, 6.937, 19.519], [5.833, 3.275, 20.366], [0.67, 3.502, 20.284], [6.494, 8.762, 22.073], [5.382, 3.51, 22.366], [1.372, 3.765, 16.41], [0.66, 7.061, 20.301], [6.496, 1.759, 22.08], [1.361, 0.05, 20.119], [0.137, 7.011, 22.355], [2.031, 8.604, 19.839], [9.269, 7.014, 23.825], [6.825, 0.009, 23.891], [7.971, 8.762, 23.458], [9.222, 5.263, 21.872], [5.082, 0.017, 18.45], [1.571, 3.511, 23.893], [9.267, 0.014, 23.835], [3.968, 1.758, 21.886], [8.366, 0.011, 19.7], [1.85, 1.962, 19.575], [10.244, 4.067, 15.491], [7.973, 1.76, 23.462], [0.133, 0.014, 22.36], [4.016, 3.506, 23.842], [6.204, 8.489, 16.014], [4.89, 7.092, 18.613], [6.496, 5.262, 22.072], [6.826, 3.514, 23.888], [1.574, 7.008, 23.888], [3.031, 3.81, 19.34], [9.266, 3.512, 23.828], [1.666, 7.076, 16.724], [3.968, 5.257, 21.886], [7.445, 1.795, 20.01], [1.25, 1.762, 22.077], [6.827, 7.013, 23.886], [3.821, 9.031, 18.863], [2.342, 0.251, 13.979], [2.735, 7.28, 12.365], [5.091, 10.38, 12.933], [8.276, 3.58, 19.593], [5.897, 0.026, 20.288], [6.104, 2.054, 15.781], [6.326, 1.818, 18.225], [1.292, 0.001, 16.203], [8.149, 5.38, 15.961], [7.945, 7.78, 15.456], [8.215, 0.162, 9.572], [4.88, 7.88, 14.755], [9.014, 2.882, 13.898], [9.773, 9.629, 16.042], [1.158, 2.112, 17.719], [10.436, 6.626, 11.714], [0.657, 5.902, 13.574], [4.507, 5.671, 15.461], [7.146, 0.696, 11.287], [3.502, 9.008, 13.513]]}, "structure_after_r2SCAN": {"cell_angstrom": [10.5, 10.5, 29.0], "elements": "O O Si O Si O Si O O O O Si O Si O O Si O O O O O O Si O O O O Si O O O Si Si Si O O Si O O Si O Si O O Si Si O O Si O Si Si O Si Si O O O O O O O O O O O Si O O Si Si O O Hf Hf O O O Hf Hf O O O O Hf Hf O Hf O Hf Hf O O O O O O O Hf Hf O O O O O O O O O Hf Hf O O O Hf Hf O O Hf O Hf O O O O Hf O Hf Hf O Hf Hf O O O O O Hf O Hf O O O O O O O O Tb O Pr Tb O Tb O Tb O O O Pr Tb O Tb", "tags": "00001100111011010101000000110000100001011011001110101111010001100100101011122122111212212221211121221111211112211212122221222111222112221212122111111111111111111111", "positions_angstrom": [[2.664, 7.051, 7.323], [5.564, 3.476, 7.795], [6.219, 0.589, 6.825], [2.446, 10.055, 8.735], [2.126, 1.846, 13.771], [9.147, 8.778, 11.255], [6.163, 3.412, 6.294], [1.375, 8.033, 5.291], [2.418, 4.883, 11.357], [6.551, 6.196, 9.775], [10.354, 0.101, 9.564], [8.824, 4.387, 7.112], [2.7, 2.947, 14.823], [7.543, 5.548, 13.04], [7.292, 1.156, 7.937], [0.295, 3.765, 12.425], [5.41, 6.345, 5.801], [3.666, 6.904, 9.79], [6.736, 7.254, 5.492], [0.963, 8.297, 9.958], [0.376, 8.959, 7.542], [8.032, 5.595, 7.792], [9.531, 3.603, 8.353], [0.558, 3.048, 8.375], [3.46, 4.846, 8.373], [6.916, 9.828, 6.09], [6.594, 5.269, 14.31], [1.564, 5.358, 17.825], [0.179, 8.973, 5.944], [4.008, 6.889, 5.107], [3.392, 2.081, 8.395], [5.607, 4.732, 5.477], [1.517, 3.49, 11.421], [7.649, 8.38, 6.282], [3.836, 6.4, 8.25], [9.908, 4.815, 5.972], [5.872, 1.86, 5.828], [3.363, 6.241, 11.282], [5.21, 6.528, 7.399], [4.86, 5.781, 11.764], [6.847, 0.383, 12.771], [7.77, 8.082, 7.893], [5.899, 5.02, 10.765], [9.177, 6.933, 9.55], [9.162, 8.438, 5.645], [3.307, 0.58, 7.772], [7.785, 6.715, 8.844], [6.784, 8.788, 18.147], [7.746, 9.601, 13.419], [0.934, 4.253, 5.866], [2.347, 2.294, 12.2], [4.21, 3.451, 8.659], [8.59, 8.41, 12.742], [9.956, 8.188, 13.654], [0.906, 9.576, 8.954], [9.745, 8.243, 15.295], [0.987, 2.714, 5.245], [5.012, 3.797, 10.119], [1.383, 4.032, 7.396], [1.86, 5.415, 5.233], [4.829, 0.07, 7.521], [1.135, 3.062, 9.891], [7.643, 7.103, 12.585], [2.594, 0.757, 6.318], [7.766, 3.491, 6.313], [7.318, 1.633, 13.738], [0.278, 0.039, 5.437], [2.464, 6.873, 5.703], [10.496, 6.902, 15.851], [0.528, 1.597, 7.626], [10.171, 7.6, 10.61], [1.073, 1.298, 6.096], [5.044, 3.737, 16.583], [5.838, 10.458, 16.343], [2.118, 5.359, 19.754], [3.31, 8.816, 23.406], [1.839, 8.819, 22.012], [6.408, 7.218, 20.292], [9.81, 8.828, 21.805], [3.311, 1.814, 23.405], [7.967, 8.783, 19.887], [1.686, 8.717, 17.941], [2.228, 8.501, 15.203], [2.164, 0.068, 23.826], [4.139, 1.502, 18.66], [3.31, 5.312, 23.403], [0.727, 3.566, 22.29], [6.36, 6.709, 16.706], [8.564, 5.318, 23.39], [4.608, 7.065, 23.776], [5.973, 7.067, 22.3], [5.262, 3.41, 18.572], [4.607, 0.066, 23.781], [8.079, 3.255, 15.804], [3.584, 6.773, 19.664], [0.583, 1.544, 14.273], [9.81, 1.817, 21.808], [8.957, 5.146, 13.738], [1.842, 5.315, 22.007], [5.971, 0.067, 22.303], [7.834, 5.31, 19.96], [3.904, 6.91, 17.086], [2.491, 5.552, 15.334], [6.276, 5.232, 18.672], [4.556, 8.821, 21.82], [7.132, 4.605, 11.759], [8.754, 6.984, 19.389], [6.373, 3.356, 20.298], [1.134, 3.555, 20.209], [7.086, 8.818, 22.007], [5.974, 3.566, 22.3], [1.706, 3.872, 16.341], [1.132, 7.116, 20.228], [7.088, 1.815, 22.013], [1.798, 0.122, 20.084], [0.729, 7.067, 22.289], [2.465, 8.672, 19.762], [9.861, 7.07, 23.758], [7.418, 0.065, 23.825], [8.563, 8.818, 23.392], [9.814, 5.319, 21.805], [5.526, 0.065, 18.4], [2.163, 3.567, 23.827], [9.859, 0.07, 23.768], [4.56, 1.814, 21.819], [8.847, 0.063, 19.541], [2.297, 2.024, 19.487], [10.534, 4.155, 15.498], [8.565, 1.816, 23.396], [0.725, 0.07, 22.293], [4.608, 3.562, 23.776], [6.5, 8.547, 15.887], [5.305, 7.146, 18.548], [7.088, 5.318, 22.006], [7.419, 3.57, 23.821], [2.166, 7.064, 23.821], [3.498, 3.854, 19.358], [9.858, 3.568, 23.761], [1.984, 7.175, 16.662], [4.56, 5.313, 21.82], [7.935, 1.84, 19.887], [1.842, 1.818, 22.011], [7.42, 7.069, 23.82], [4.263, 9.09, 18.838], [2.823, 0.445, 14.17], [2.821, 7.262, 12.39], [5.332, 10.43, 12.958], [8.757, 3.628, 19.451], [6.418, 0.075, 20.212], [6.319, 2.112, 15.686], [6.733, 1.87, 18.148], [1.484, 0.062, 16.182], [8.382, 5.375, 15.954], [8.213, 7.733, 15.377], [8.242, 0.02, 9.49], [5.136, 7.923, 14.672], [9.337, 2.825, 13.975], [9.961, 9.642, 15.979], [1.624, 2.17, 17.607], [10.542, 6.487, 11.614], [0.828, 5.886, 13.555], [4.746, 5.731, 15.393], [7.354, 0.63, 11.273], [3.703, 9.053, 13.491]]}, "notes_on_the_results": {"known_limit": "Where our DFT code holds a lanthanide's 4f shell in the core, it uses pslibrary's PAW files with an added f projector. That projector was set by agreement with VASP, so a repeat in VASP isn't wholly independent. "}, "run_times": ["melt and quench of 2 cells with the learned potential PET-MAD, 64 runs (164 atoms): 2,642 to 5,636 s each on 4 vCPUs (AMD EPYC, Intel Xeon).", "r²SCAN relaxation in our DFT code, 128 runs (164 atoms): 145 to 1,518 s each on 16 vCPUs (AMD EPYC, Intel Xeon).", "HSE06 single point in our DFT code, 4 runs (164 atoms): 459 to 726 s each on 16 vCPUs (AMD EPYC)."]}